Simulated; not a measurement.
{"formula": "CaIr3Si7", "space_group": "R-3c", "property": "dilute substitutional solute", "of": {"solute": "Ga"}, "method": {"name": "r²SCAN supercell, relaxed in a fixed cell and corrected for its strain", "program": "dft", "known_error": "In pure non-magnetic metals, plain r²SCAN missed 22 measured heats of solution by 0.13 eV on average and up to 0.5, 32 changes of volume by 0.6 Å³ and up to 3.8, with transition metals' the worst, and 18 bindings with a vacancy by 0.07 eV and up to 0.2, and all three heats at saturation were 0.3 to 0.7 eV too high; no compound was checked."}, "notes": ["One atom of Ga took the place of one of Si or Ir or Ca in a supercell of 88 atoms that repeats every 11.0 Å, and the atoms were relaxed in the fixed cell. Each of four unlike sites was calculated.", "An element's sites are numbered in the order in which the structure lists them.", "The values leave out spin–orbit coupling."], "caution": "Some of these results are doubtful; see the notes after them.", "values": {"replaces": "Si", "site": ["Si", "36f", 0.0129, 0.2016, 0.1372], "heat_of_solution_from_its_element_eV": 0.33, "chemical_potential_of_the_replaced_atom_for_that_heat_from_its_element_eV": -0.13, "heat_of_solution_at_saturation_eV": 0.42, "change_of_volume_Å3_per_solute_atom": 3.0}, "structure": {"cell": {"a": 7.601, "c": 20.002}, "sites": [["Ca", "6b", 0, 0, 0], ["Ir", "18e", 0.3206, 0, 0.25], ["Si", "6a", 0, 0, 0.25], ["Si", "36f", 0.0129, 0.2016, 0.1372]], "relaxed_in": "r²SCAN", "starting_structure": "a calculated one from the Materials Project"}, "ground_state": {"method": "r²SCAN", "program": "dft", "energy_above_hull_meV_per_atom": 0, "magnetic_order": "none"}, "notes_on_the_results": {"notes": ["Its heat of solution on Si2 is 0.33 eV, counted from α-Ga (space group Cmce). That is for the growth of the host that favours the solute most, with a chemical potential, counted from the element at 0 K, of −0.13 eV for Si, in equilibrium with solid Ir₃Si₅ from the Materials Project and solid CaIr₂Si₂ (structure by analogy). The heat would be 0.47 eV on Si1, 0.77 eV on Ir and 1.38 eV on Ca, in the growth that favours each. So those differences needn't be site preferences. The Ga prefers the site of Si2 to that of Ir by 0.89 eV where the host is grown poorest in Si, the site of Si2 to that of Ir by 0.31 eV where it is poorest in Ir, and the site of Si2 to that of Ir by 0.54 eV where it is poorest in Ca. At saturation the heat on Si2 is 0.42 eV, with chemical potentials, counted from the elements at 0 K, of −0.09 eV for Ga and −0.13 eV for Si, in equilibrium with solid Ir₃Si₅ from the Materials Project, solid CaGa₄ from the Materials Project and solid CaIr₂Si₂ (structure by analogy). That heat depends on how stable solid CaIr₂Si₂ really is, for which only a predicted structure was used. The higher the heat at saturation, the less dissolves.", "With the Ga on Si2, relaxing moves the nearest atoms: 3 Ir by 0.07 Å outwards; 5 Si by 0.01 Å inwards on average. The Ga ends 0.11 Å off the site, and as nearest neighbours has 3 Ir at 2.52 to 2.59 Å and 5 Si at 2.64 to 2.77 Å. By the cell's stress and the host's bulk modulus, each atom of Ga would swell the crystal by 3.0 Å³, or 20% of a mean atom's volume. This state has no moments, and no run started with one on the solute.", "On Si1 the Ga would change the volume by +3.3 Å³, and has 3 Ir at 2.53 Å and 6 Si at 2.69 Å. On Ir it would change the volume by +6.2 Å³, and has 7 Si at 2.52 to 2.73 Å. On Ca it would change the volume by −0.7 Å³, ends 0.85 Å off the site, and has 3 Ir at 2.54 to 2.62 Å and 3 Si at 2.58 to 2.79 Å.", "No site between the atoms was calculated. Each cell was relaxed again after the Ga had been pushed 0.3 Å off its place, so that no symmetry could hold it. That lowered the cell's energy by 0.22 eV for the lone Ga on Ca, and the results above are for that form. A lower form may still have been missed. Zero-point motion and the entropy of vibrations are left out."]}, "run_times": {"this_property": ["Choice of a supercell: 3 s on 16 vCPUs (AMD EPYC).", "r²SCAN single point, 13 runs: from 10 s (22 atoms, 432 k-points) to 9.0 min (88 atoms, 108 k-points) on 16 vCPUs (AMD EPYC), summing to 33 min.", "r²SCAN relaxation in a fixed cell, 13 runs (88 atoms, 3×3×3 k-mesh): from 28 s (4 steps) to 3.1 min (5 steps) on 16 vCPUs (AMD EPYC), summing to 24 min.", "Together these used 15 vCPU-hours.", "Its runs, timed or not, include those on the perfect crystal, but not any shared ones behind its elements' energies and its competing phases."]}}